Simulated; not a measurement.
{"formula": "TlV4O10", "space_group": "P-1", "property": "orbital make-up of the electronic states", "method": {"name": "r²SCAN+U (U = 1 eV on V), with Löwdin's projections of the states", "program": "our DFT code", "known_error": "In our tests on eleven compounds of Cr to Ni, VASP's U, which acts on other orbitals than our DFT code's, gave the d states 1 to 9 points more of the valence edge, in one made the lowest empty state another band's, and moved the d states' centre up by up to 0.4 eV and the anion's p down by up to 0.6 in the five where those were compared, while another choice of orbitals often changes a share by 10 to 60% of itself."}, "notes": ["Our DFT code projects the states on free atoms' orbitals, made orthogonal by Löwdin's method, and our own script averages over energy, so counts and shares are approximate.", "A shell's centre is the mean energy of the middle 80% of its filled states, over all its element's atoms, and its marks are the means around their 10% and 90% points. Its count includes its share of the bonds, so a formally empty shell has one too.", "What a shell has below the lowest energy that is counted, as in the 2s bands of N, O and F, is left out, so its count can be short.", "Energies are from the valence-band top, and states are counted down to −12 eV, or −17 for Tl 6s. A shell may have gaps between its marks, so its centre is a mean and needn't be a level. Weight in a distant band can pull a mark far out, and the centre too.", "The U lowers the filled states of the shell that it acts on and raises the empty ones, so these figures depend on its size.", "The shares of the highest filled and the lowest empty state are means over any states that are degenerate with them. Those within 0.3 eV can differ, since a flatter band nearby can outweigh that state.", "The rest of the states lies in shells that aren't named, such as most elements' outer s, or in no orbital, as between the atoms. Most metals' empty p shells aren't projected on, so their neighbours' counts and shares take in part of that weight.", "These states are calculated without spin–orbit coupling, which would split Tl 6p.", "The remaining notes are on the crystal's structure and ground state.", "The crystal's structure is within 0.1 Å of space group C2/m.", "r²SCAN+U can choose the wrong magnetic order, or give one to a crystal that really has none.", "A U can give moments to a compound with one d electron that really has none, as it does the metal SrVO₃, and VO₂, whose ions really pair.", "With a U, an order of the d orbitals can distort a crystal far more than it really does."], "caution": "The crystal's structure or ground state is in some doubt; see the notes after the results.", "values": {"filled_shells": {"Tl 6s": {"electrons_per_atom": 1.9, "centre_eV": -3.48, "lower_mark_eV": -6.0, "upper_mark_eV": -1.6}, "Tl 6p": {"electrons_per_atom": 0.4, "centre_eV": -4.63, "lower_mark_eV": -6.1, "upper_mark_eV": -2.7}, "V 3d": {"electrons_per_atom": 2.9, "centre_eV": -4.75, "lower_mark_eV": -6.4, "upper_mark_eV": -1.9}, "O 2p": {"electrons_per_atom": 4.7, "centre_eV": -4.1, "lower_mark_eV": -6.2, "upper_mark_eV": -2.3}}, "shares_within_0.3_eV_of_the_valence_band_top_percent": {"V 3d": 84, "O 2p": 14, "the rest": 1}, "shares_within_0.3_eV_of_the_conduction_band_bottom_percent": {"V 3d": 85, "O 2p": 13, "the rest": 2}, "shares_of_the_highest_filled_state_percent": {"V 3d": 89, "O 2p": 11, "the rest": 1}, "shares_of_the_lowest_empty_state_percent": {"V 3d": 91, "O 2p": 7, "the rest": 1}, "other_spins_edge_below_the_valence_band_top_eV": 1.41, "other_spins_edge_above_the_conduction_band_bottom_eV": 0.12, "top_and_bottom_have_opposite_spins": false}, "structure": {"cell": {"a": 6.077, "b": 7.295, "c": 9.832, "alpha": 90.04, "beta": 100.36, "gamma": 107.4}, "sites": [["Tl", "1a", 0, 0, 0], ["Tl", "1c", 0, 0.5, 0], ["V", "2i", 0.1781, 0.2944, 0.6575], ["V", "2i", 0.1786, 0.7955, 0.6548], ["V", "2i", 0.4084, 0.8527, 0.338], ["V", "2i", 0.41, 0.3531, 0.343], ["O", "2i", 0.1242, 0.7813, 0.4038], ["O", "2i", 0.133, 0.2825, 0.406], ["O", "2i", 0.1979, 0.7991, 0.8188], ["O", "2i", 0.2027, 0.3017, 0.8223], ["O", "2i", 0.2428, 0.563, 0.6284], ["O", "2i", 0.2442, 0.0587, 0.6289], ["O", "2i", 0.3177, 0.8317, 0.174], ["O", "2i", 0.3234, 0.3291, 0.1795], ["O", "2i", 0.4848, 0.6156, 0.3832], ["O", "2i", 0.4879, 0.1275, 0.3863]], "relaxed_in": "r²SCAN+U (U = 1 eV on V)", "starting_structure": "a calculated one from the Materials Project"}, "ground_state": {"method": "r²SCAN+U", "program": "our DFT code", "energy_above_hull_meV_per_atom": 6, "magnetic_order": "ferromagnetic", "kind_of_order_is_decided_in_this_method": false}, "notes_on_the_results": {"notes": ["The remaining notes are on the crystal's structure and ground state.", "The crystal's relaxation began in space group C2/m with 15 atoms in the primitive cell, and didn't keep that symmetry.", "The magnetic order is undecided, since the lowest states are too close to rank with confidence.", "The gap depends on the order: in r²SCAN+U and on the same k-points, another state, with opposed spins and no net moment, has a gap that is 0.05 eV wider.", "The electrons with a U may settle in several states, and this is the lowest that a search found in this cell."]}, "run_times": {"this_property": ["Our DFT code, r²SCAN+U single point with density of states (60 atoms, 36 k-points, 288-point k-mesh for the density of states, spin-polarised): 18 min on 16 vCPUs (Intel Xeon)."]}}